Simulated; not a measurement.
{"formula": "Bi2(SeO3)3", "space_group": "P2_1/c", "property": "point defect", "of": {"defect": "Bi vacancy", "site": ["Bi", "4e", 0.3313, 0.1332, 0.6887]}, "method": {"name": "HSE06 supercell at one k-point, with the atoms held where r²SCAN left them after a search in PBEsol, and corrected for its size", "program": "VASP 6.6.1, with our DFT code for the band gap and the permittivities, and pydefect 0.10.1 for the correction", "known_error": "This sort of defect wasn't checked systematically, but donors' levels deeper than 0.1 eV were 0.3 eV from measured ones on average, and anion vacancies' 0.5 eV."}, "notes": ["Only the nearest neighbours are listed, so longer bonds may be left out.", "In such a compound of Bi, HSE06's gap may be too wide as well as too narrow, and the levels' depths err with it.", "The remaining notes are on the crystal's structure and ground state.", "With spin–orbit coupling a gap in r²SCAN is usually too narrow, so it needn't be nearer the real one than the gap without."], "caution": "Some of these results are doubtful; see the notes after them.", "values": {"host_band_gap_eV": 4.78, "stable_charges": null, "transition_levels": [{"charges": "+2/-1", "above_valence_band_eV": null, "below_conduction_band_eV": null}, {"charges": "-1/-3", "above_valence_band_eV": null, "below_conduction_band_eV": null}]}, "structure": {"cell": {"a": 13.543, "b": 4.735, "c": 15.402, "beta": 117.67}, "sites": [["Bi", "4e", 0.1534, 0.1377, 0.3439], ["Bi", "4e", 0.3313, 0.1332, 0.6887], ["Se", "4e", 0.0682, 0.7165, 0.1234], ["Se", "4e", 0.3293, 0.6224, 0.5185], ["Se", "4e", 0.4286, 0.5934, 0.8673], ["O", "4e", 0.0452, 0.6505, 0.7181], ["O", "4e", 0.057, 0.0506, 0.4326], ["O", "4e", 0.1567, 0.0551, 0.6827], ["O", "4e", 0.2131, 0.7039, 0.4109], ["O", "4e", 0.288, 0.6789, 0.6061], ["O", "4e", 0.2976, 0.0359, 0.293], ["O", "4e", 0.3179, 0.2377, 0.0102], ["O", "4e", 0.4127, 0.5573, 0.3395], ["O", "4e", 0.4892, 0.0337, 0.3003]], "relaxed_in": "r²SCAN", "starting_structure": "a measured one from the Crystallography Open Database"}, "ground_state": {"method": "r²SCAN", "program": "our DFT code", "energy_above_hull_meV_per_atom": 0, "magnetic_order": "none"}, "notes_on_the_results": {"notes": ["Charges from +3 to −3 were calculated, in a supercell of 112 atoms whose images lie 9.5 Å apart. There, at one mean-value k-point, away from Γ, VASP relaxed 61 defect structures with PBEsol, and then, with r²SCAN, the best at each charge that the defect held. A relaxation stops, often at its first step in the second functional, once it is predicted to gain under 4 meV more in the first or 8 meV in the second, and that gain is counted. One that runs out of steps may have up to 50 meV left. The size correction (after Kumagai and Oba) uses a static permittivity of 15 to 26 by axis. Of two sites it is on the one that is lowest at a charge of −3, by 0.56 eV in PBEsol. Its other charges were started only there, and on another site its levels may differ.", "VASP then ran HSE06 on six of the defect's structures and on the perfect cell, with the atoms held. Those are the states that were stable in r²SCAN or might become so, and the hybrid hasn't tested any other charge. The valence-band top is the perfect cell's highest level, moved by r²SCAN's step from its k-point to the true top, and the gap of 4.8 eV is HSE06's by our DFT code. These values leave out spin–orbit coupling, which narrows the ground state's gap by 0.72 eV.", "As the Fermi level rises through the gap, the defect's charge seems to go from +2 to −1, then −3. (+2/−1) isn't settled, and came out 0.79 eV above the valence-band top and 3.99 eV below the conduction-band bottom. It takes more than one electron at once (negative U), and there the charge +1 lies 0.18 eV higher and 0 lies 0.05 eV higher. (−1/−3) isn't settled: at a charge of −2, the search for a trapped hole found only one that has at most a quarter of its orbital on any one atom, and whose depth this method can't give. Such a carrier can still be a small polaron that one atom shares with its neighbours. By r²SCAN or r²SCAN+rVV10, with the self-interaction taken out, most that we examined had over two thirds of their orbital on seven atoms. Whatever that state's energy, the charges −1 and −3 cross 1.68 eV above the valence-band top and 3.10 eV below the conduction-band bottom. The charge of −1 may not be stable at all, since the state at a charge of −2 may lie lower.", "Counting from the valence-band top, the study from r²SCAN's energies, in the same gap, has (+3/+2) at 0.21 eV; (+2/+1) at 0.50 eV; (+1/0) at 0.79 eV; (0/−1) at 0.94 eV; (−1/−3) unsettled at 1.60 eV. Not all of that study's levels are settled.", "At a charge of −3, its 7 nearest O (at first 2.25 to 2.74 Å away) move by up to 0.6 Å outwards. At a charge of −1, one O atom nearby moves 2.0 Å, and then has 2 Se at 1.72 to 2.03 Å, while one other O atom moves 1.2 Å towards the site. At a charge of +2, with one unpaired electron and 91% of the atoms' spin on two O, one O atom nearby moves 2.1 Å, and then has 2 Se at 1.84 Å, while one other O atom moves 2.1 Å towards the site, and 3 atoms have between them formed 2 O–O bonds of 1.28 to 1.46 Å.", "At a charge of +3, HSE06 leaves a force of 1.4 eV/Å, net of any in the perfect cell, on an atom of a localised state that misses being stable by 0.26 eV, so that state might gain up to some tenths of an eV by relaxing.", "At a charge of +1 and −1 at least one starting structure didn't settle, or rearranged the whole cell, and is left out. At a charge of −1 or above, the vacancy's holes can bond the anions around it in many ways. So further starting structures brought those anions together, or moved one towards the empty site. The most promising new structures, if any, were also relaxed in r²SCAN, and count where it finds them clearly lower. A still lower one isn't ruled out.", "The remaining notes are on the crystal's structure and ground state.", "The ground state's band edges weren't searched for again with spin–orbit coupling, so its gap with that may be too wide.", "Without spin–orbit coupling, a wide gap in r²SCAN of an oxide of Bi is typically within about 10% of the measured edge of absorption."]}, "run_times": {"this_property": ["Our DFT code, HSE06 single point with band energies (56 atoms, 8 k-points, bands at 5 k-points): 7.0 min on 32 vCPUs (AMD EPYC).", "Our DFT code, r²SCAN single point with band energies (56 atoms, 30 k-points, bands at 4 k-points): 17 s on 16 vCPUs (AMD EPYC).", "Our DFT code, r²SCAN DFPT Γ-point phonons, permittivity and Born charges with their ground state (56 atoms, 15 k-points, further k-points of its own for the field's response): 7.0 min on 16 vCPUs (AMD EPYC).", "pydefect, finite-size charge corrections, 78 runs: 2 to 5 s each on 4 vCPUs, summing to 3.6 min.", "Its runs, timed or not, include those on the perfect crystal, and the semilocal search for the defect's structures."]}}